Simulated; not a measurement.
{"material": "amorphous SiO₂/largely crystalline HfO₂ with an oxide layer of 50% Nd and 50% U, at 3.6×10¹⁴ cations/cm²", "family": "thinner and thicker dipole layers between amorphous silica and largely crystalline hafnia", "design": {"dopant": "U", "codopant": "Nd", "share": 50, "cations": 4}, "added_cations_1e14_per_cm2": {"Nd": 1.81, "U": 1.81}, "method": "Learned potentials made this structure. NEP89 quenched the two films, and PET-MAD relaxed them, and then, with every mass set to 25 u, melted the middle of the stack at 5000 K, held it at 3200 K for 4.5 ps, cooled it to 1400 K in 9 ps and then to 100 K, and relaxed it. r²SCAN in our DFT code at 500 eV (PAW, Γ point, dipole correction) then relaxed it for up to 12 steps, towards 0.12 eV/Å. Atoms tagged 0 stayed where the potentials put them, and those tagged 2 moved as one body. The undoped stacks' and crystalline oxides' values were calculated beforehand in our DFT code, with the same PAW files. A threshold shift is the vacuum step of a blank, which is the same stack with a layer of HfO₂, less this stack's. The learned potential is poor for open 4f shells, so it melted La in place of Nd, and only the DFT relaxation tells the two apart. There Nd is trivalent, with its 4f electrons held in the core, so their levels are left out of the gap. The blank's layer has as many cations as this one. What HSE06 adds to the blank is taken from a blank with eight. No cell was tested for whether bonds still join the silica to the hafnia.", "check_against_measurements": "At this dose the method failed its check. With La, Al and Y, mean shifts from the blank were 0.165 V off, where predicting no shift gives 0.166, though the three came out in the measured order. From the stack with no layer, which wasn't the check's zero, they were 0.05 V off. The measured values were interpolated or scaled from other doses, and the other elements and quantities are unchecked at this one. No measured shift was compared for Nd. No measured shift was compared for U.", "limits": "There is no silicon channel, gate metal or fixed charge, and the layer was put at the interface by hand. The potentials have no explicit long-range electrostatics. PET-MAD's energies favour large dipoles more than r²SCAN's do, so it probably exaggerates differences between layers. The slab's free faces can set its gap. The melt's height is fixed by an assumed volume for each oxide, which the added thickness mostly repeats.", "note": "This is one small glass. Its step scatters from glass to glass by 0.6 to 1.2 V, depending on the layer, so only the mean of many is a prediction. A state's shares are as our DFT code divides it among the atoms, and another division would give other shares.", "caution": "Some of these results are doubtful; see the notes after them.", "zero_of_the_shifts": "The blank only adds HfO₂ to HfO₂, which should shift nothing, yet its vacuum step lies 0.21 ± 0.05 V from that of the stack with no layer, for an unknown cause. So the zero of these shifts is unsure by about that much, and those from the blank were mostly more negative than the measured ones.", "threshold_shift_of_all_cells_V": {"mean": -0.228, "standard_error": 0.063, "cells": 125, "mean_from_the_stack_with_no_layer": -0.016}, "r2SCAN": {"vacuum_step_hafnia_less_silica_eV": -2.264, "slab_gap_eV": 2.215, "highest_filled_state_shares": {"O": 0.93, "Si": 0.0, "Hf": 0.05, "Nd": 0.0, "U": 0.02}, "lowest_empty_state_shares": {"O": 0.11, "Si": 0.0, "Hf": 0.0, "Nd": 0.0, "U": 0.89}, "threshold_shift_V": 0.89, "largest_force_left_eV_per_angstrom": 0.33, "dopants": {"Nd": {"effective_coordination_number": 6.95, "oxygen_bond_angstrom": 2.519, "share_of_its_oxygens_on_Si": 0.43, "share_of_its_oxygens_on_Hf": 0.57}, "U": {"effective_coordination_number": 4.94, "oxygen_bond_angstrom": 2.056, "share_of_its_oxygens_on_Si": 0.55, "share_of_its_oxygens_on_Hf": 0.27}}, "Si_O_Si_bridges": 43, "oxygens_on_one_Si": 10, "O_O_bonds": 0}, "structure_from_the_learned_potentials": {"cell_angstrom": [10.5, 10.5, 28.0], "elements": "O O O O Si O Si O O O O O Si O O Si Si Si O Si Si O O O Si O Si O O Si O O O Si O O O O O Si Si O O Si O O O O O Si Si O O O O O O Si Si O Si O O O Si Si O O Si O O Si O Hf Hf O O O O O O O O O O O O Hf O O Hf Hf O O O Hf Hf O O Hf O Hf Hf O Hf Hf Hf Hf O O Hf O Hf O O O O O O O O O O Hf O O O O Hf Hf Hf Hf O O O O Hf O Hf O O Hf O O Nd O Nd O U O U O O O O O O", "tags": "0100111100100001010001101111000100100000111011001000101111110001101011012121122222111221122212221112111211211122221211112111212221121222222121111111111111111", "positions_angstrom": [[7.958, 3.794, 7.585], [6.3, 8.622, 9.977], [5.118, 6.359, 5.285], [9.864, 5.05, 6.034], [3.121, 9.202, 9.521], [0.795, 2.885, 9.708], [3.314, 4.069, 10.956], [6.368, 10.18, 12.015], [9.252, 0.925, 7.736], [0.346, 1.408, 5.603], [6.925, 2.27, 12.029], [6.62, 9.999, 7.599], [1.799, 3.466, 8.547], [5.679, 4.941, 7.373], [5.818, 0.955, 5.426], [0.704, 7.707, 11.928], [1.825, 1.175, 6.281], [6.281, 8.597, 11.619], [1.164, 7.209, 6.492], [4.845, 2.131, 5.976], [5.746, 4.946, 5.741], [6.526, 3.74, 9.647], [5.233, 3.076, 13.988], [1.703, 10.051, 6.286], [0.696, 2.874, 11.334], [9.768, 3.183, 12.016], [0.025, 6.366, 14.603], [6.331, 4.685, 12.101], [5.318, 7.782, 7.614], [0.31, 5.913, 7.066], [3.46, 8.271, 5.94], [4.367, 2.966, 11.496], [8.858, 8.914, 8.765], [5.643, 9.071, 8.548], [3.674, 7.745, 9.935], [2.117, 8.838, 8.365], [7.311, 4.863, 5.276], [4.976, 3.59, 5.224], [1.847, 2.175, 7.569], [2.095, 8.552, 6.766], [9.306, 7.426, 9.377], [0.453, 9.302, 12.26], [8.078, 0.635, 10.203], [9.296, 1.217, 6.107], [0.082, 6.71, 13.008], [3.156, 3.857, 9.345], [4.357, 10.012, 8.866], [9.771, 6.56, 8.091], [9.373, 4.419, 9.773], [6.4, 3.652, 8.057], [5.002, 7.804, 6.014], [8.697, 2.614, 5.53], [0.077, 7.505, 10.44], [8.28, 0.032, 5.557], [0.054, 0.037, 9.885], [8.651, 0.612, 12.927], [3.902, 5.529, 11.279], [9.138, 0.008, 9.097], [7.561, 0.765, 11.756], [2.285, 7.433, 12.074], [6.719, 10.214, 5.961], [3.318, 1.574, 5.703], [5.481, 2.404, 7.486], [1.095, 1.39, 11.91], [0.966, 10.455, 11.21], [8.514, 4.124, 6.088], [2.455, 10.02, 10.718], [6.064, 8.851, 5.337], [5.63, 3.203, 12.451], [8.124, 6.627, 10.147], [1.253, 4.799, 7.798], [3.7, 7.108, 11.408], [6.291, 2.505, 20.952], [8.849, 9.372, 18.622], [7.755, 2.502, 22.345], [2.043, 2.19, 17.432], [7.9, 4.442, 18.2], [1.038, 6.005, 20.955], [1.038, 9.51, 20.952], [1.04, 2.508, 20.962], [9.013, 9.518, 20.754], [3.802, 7.759, 22.711], [7.363, 1.135, 15.473], [0.236, 5.945, 17.408], [1.904, 3.9, 11.751], [6.608, 4.251, 22.774], [3.765, 9.519, 20.755], [0.551, 0.834, 17.039], [7.141, 4.61, 15.308], [3.8, 4.257, 22.721], [5.178, 7.753, 21.245], [7.76, 6.002, 22.343], [1.957, 9.858, 17.565], [1.363, 7.758, 22.764], [9.016, 2.506, 20.762], [5.172, 0.755, 21.244], [4.935, 4.318, 15.545], [5.012, 7.819, 19.102], [7.336, 1.46, 18.468], [10.422, 0.758, 21.247], [4.496, 0.792, 18.995], [6.18, 7.875, 17.225], [3.647, 9.42, 18.575], [6.613, 7.753, 22.77], [3.921, 5.928, 18.641], [6.195, 0.87, 17.007], [7.76, 9.507, 22.341], [3.733, 2.697, 18.538], [10.012, 0.713, 18.89], [10.328, 0.836, 15.21], [2.51, 6.005, 22.341], [6.287, 9.504, 20.955], [2.509, 2.506, 22.349], [9.048, 4.257, 22.718], [5.187, 5.865, 14.245], [1.356, 0.755, 22.773], [7.406, 7.844, 12.547], [2.962, 4.372, 15.825], [9.996, 9.352, 16.954], [4.899, 9.538, 17.031], [9.047, 0.755, 22.719], [10.251, 7.869, 19.095], [4.948, 4.221, 19.185], [9.139, 5.88, 18.659], [6.605, 0.755, 22.77], [0.22, 4.782, 15.006], [3.798, 0.758, 22.717], [1.359, 4.259, 22.776], [10.425, 7.758, 21.242], [8.834, 2.762, 18.613], [0.959, 7.892, 17.257], [10.424, 4.255, 21.25], [2.516, 4.508, 18.435], [9.015, 6.008, 20.758], [9.052, 7.759, 22.711], [3.767, 6.003, 20.758], [2.509, 9.51, 22.339], [3.765, 2.51, 20.763], [5.172, 4.252, 21.249], [10.25, 4.193, 19.236], [6.289, 6.001, 20.959], [1.246, 4.172, 16.811], [2.642, 7.511, 18.273], [4.986, 2.597, 16.932], [8.634, 9.651, 14.777], [5.132, 6.057, 17.037], [9.039, 2.756, 14.357], [6.691, 7.908, 15.322], [8.053, 4.59, 10.935], [1.096, 7.362, 15.363], [7.148, 6.227, 14.078], [7.81, 7.452, 18.39], [7.384, 9.635, 17.303], [10.044, 2.768, 16.946], [9.052, 6.976, 15.013], [8.521, 5.116, 13.077], [4.913, 7.881, 12.147]]}, "structure_after_r2SCAN": {"cell_angstrom": [10.5, 10.5, 28.0], "elements": "O O O O Si O Si O O O O O Si O O Si Si Si O Si Si O O O Si O Si O O Si O O O Si O O O O O Si Si O O Si O O O O O Si Si O O O O O O Si Si O Si O O O Si Si O O Si O O Si O Hf Hf O O O O O O O O O O O O Hf O O Hf Hf O O O Hf Hf O O Hf O Hf Hf O Hf Hf Hf Hf O O Hf O Hf O O O O O O O O O O Hf O O O O Hf Hf Hf Hf O O O O Hf O Hf O O Hf O O Nd O Nd O U O U O O O O O O", "tags": "0100111100100001010001101111000100100000111011001000101111110001101011012121122222111221122212221112111211211122221211112111212221121222222121111111111111111", "positions_angstrom": [[7.958, 3.794, 7.585], [6.339, 8.64, 9.951], [5.118, 6.359, 5.285], [9.864, 5.05, 6.034], [3.102, 9.24, 9.52], [0.796, 2.886, 9.699], [3.294, 4.127, 10.931], [6.212, 10.344, 11.907], [9.252, 0.925, 7.736], [0.346, 1.408, 5.603], [6.895, 2.403, 12.037], [6.62, 9.999, 7.599], [1.799, 3.466, 8.547], [5.679, 4.941, 7.373], [5.818, 0.955, 5.426], [0.748, 7.768, 11.891], [1.825, 1.175, 6.281], [6.289, 8.743, 11.571], [1.164, 7.209, 6.492], [4.845, 2.131, 5.976], [5.746, 4.946, 5.741], [6.552, 3.749, 9.65], [5.098, 3.297, 13.93], [1.703, 10.051, 6.286], [0.7, 2.906, 11.312], [9.746, 3.267, 11.923], [-0.032, 6.525, 14.495], [6.293, 4.816, 12.045], [5.318, 7.782, 7.614], [0.31, 5.913, 7.066], [3.46, 8.271, 5.94], [4.362, 3.025, 11.434], [8.858, 8.914, 8.765], [5.643, 9.071, 8.548], [3.68, 7.808, 9.978], [2.117, 8.838, 8.365], [7.311, 4.863, 5.276], [4.976, 3.59, 5.224], [1.847, 2.175, 7.569], [2.095, 8.552, 6.766], [9.377, 7.457, 9.374], [0.433, 9.34, 12.26], [7.973, 0.704, 10.113], [9.296, 1.217, 6.107], [0.07, 6.718, 12.88], [3.146, 3.9, 9.329], [4.357, 10.012, 8.866], [9.771, 6.56, 8.091], [9.356, 4.425, 9.66], [6.4, 3.652, 8.057], [5.002, 7.804, 6.014], [8.697, 2.614, 5.53], [0.197, 7.572, 10.37], [8.28, 0.032, 5.557], [-0.03, 0.091, 9.925], [8.586, 0.691, 12.77], [3.865, 5.584, 11.288], [9.088, 0.024, 9.086], [7.455, 0.879, 11.656], [2.333, 7.544, 12.133], [6.719, 10.214, 5.961], [3.318, 1.574, 5.703], [5.481, 2.404, 7.486], [1.062, 1.437, 11.923], [0.924, 10.505, 11.212], [8.514, 4.124, 6.088], [2.406, 10.084, 10.685], [6.064, 8.851, 5.337], [5.585, 3.357, 12.413], [8.248, 6.646, 10.231], [1.253, 4.799, 7.798], [3.727, 7.167, 11.443], [6.098, 2.821, 20.587], [8.616, 9.792, 18.267], [7.563, 2.818, 21.979], [1.864, 2.496, 17.146], [7.646, 4.668, 17.995], [0.845, 6.321, 20.59], [0.845, 9.826, 20.586], [0.848, 2.824, 20.596], [8.821, 9.834, 20.389], [3.609, 8.075, 22.346], [7.272, 1.44, 15.212], [-0.006, 6.299, 17.213], [1.889, 3.944, 11.733], [6.415, 4.567, 22.409], [3.572, 9.835, 20.39], [0.422, 1.108, 16.73], [7.014, 4.876, 15.22], [3.607, 4.573, 22.356], [4.985, 8.069, 20.88], [7.568, 6.318, 21.978], [1.812, 10.153, 17.248], [1.17, 8.074, 22.399], [8.823, 2.822, 20.397], [4.979, 1.071, 20.879], [4.937, 4.585, 15.487], [4.819, 8.126, 18.739], [7.318, 1.406, 18.218], [10.229, 1.074, 20.881], [4.354, 1.088, 18.677], [5.988, 8.16, 16.922], [3.497, 9.715, 18.247], [6.42, 8.069, 22.405], [3.62, 6.126, 18.199], [6.07, 1.081, 16.688], [7.568, 9.823, 21.976], [3.556, 3.012, 18.221], [9.918, 1.018, 18.612], [10.268, 1.068, 14.905], [2.317, 6.321, 21.976], [6.095, 9.82, 20.59], [2.316, 2.822, 21.984], [8.855, 4.573, 22.353], [5.086, 6.026, 14.085], [1.164, 1.071, 22.408], [7.519, 8.165, 12.476], [3.032, 4.864, 16.375], [9.825, 9.694, 16.646], [4.754, 9.849, 16.691], [8.854, 1.071, 22.354], [10.019, 8.241, 18.773], [4.781, 4.536, 18.812], [8.835, 6.197, 18.333], [6.412, 1.071, 22.405], [0.255, 4.984, 14.977], [3.606, 1.074, 22.352], [1.167, 4.575, 22.41], [10.232, 8.074, 20.877], [8.603, 2.995, 18.31], [0.767, 8.226, 17.028], [10.231, 4.571, 20.885], [2.188, 4.692, 18.601], [8.822, 6.324, 20.393], [8.86, 8.075, 22.346], [3.575, 6.319, 20.393], [2.316, 9.826, 21.974], [3.572, 2.826, 20.398], [4.98, 4.568, 20.884], [10.071, 4.439, 18.812], [6.096, 6.317, 20.594], [0.951, 4.446, 16.921], [2.455, 7.813, 17.991], [4.932, 2.804, 16.688], [8.506, 9.746, 14.545], [5.092, 6.354, 16.772], [8.944, 2.841, 14.195], [6.563, 8.095, 14.997], [8.101, 4.607, 10.885], [0.999, 7.611, 15.176], [7.041, 6.411, 13.853], [7.592, 7.792, 18.115], [7.272, 9.835, 16.774], [9.806, 2.985, 16.661], [8.975, 7.15, 14.853], [8.48, 5.219, 12.994], [5.015, 7.887, 12.138]]}, "notes_on_the_results": {"known_limit": "Where our DFT code holds a lanthanide's 4f shell in the core, it uses pslibrary's PAW files with an added f projector. That projector was set by agreement with VASP, so a repeat in VASP isn't wholly independent. "}, "run_times": ["melt and quench of 2 cells with the learned potential PET-MAD, 64 runs (157 atoms): 1,991 to 5,179 s each on 4 vCPUs (AMD EPYC, Intel Xeon).", "r²SCAN relaxation in our DFT code, 126 runs (157 atoms): 367 to 2,082 s each on 16 vCPUs (AMD EPYC, Intel Xeon).", "HSE06 single point in our DFT code, 4 runs (157 atoms): 545 to 947 s each on 16 vCPUs (AMD EPYC)."]}